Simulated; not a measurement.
{"formula": "Y4W2Si3C3", "space_group": "C2/c", "property": "relaxed structure and formation energy", "method": {"name": "r²SCAN", "program": "dft", "known_error": "On alloys and other crystals with few anions or none in our tests, it missed measured formation enthalpies by 0.05 eV per atom and volumes by 1.5% on average. Its competing phases and elements may have used any of our builds. Put on one zero, their energies agreed within 0.13 meV per atom in nine of ten, but about one magnetic run in fifty ended in another state."}, "notes": ["A learned potential took the relaxation's first steps, and DFT finished it. No distortion of lower symmetry was looked for, except any that an order of spins or orbitals brings, so the crystal may be unstable against one.", "The values with spin–orbit coupling rest on a further run, with no atom moved. All the others leave it out.", "The hull is built from a list of measured and predicted phases of these elements, in the same method. Most of those were relaxed by a learned potential and then loosely by DFT, which in a few left the potential's cell as it was.", "In our tests the cohesive energies of 22 transition metals missed by 0.4 eV per atom on average, and a compound carries its elements' errors in proportion.", "The states at the Fermi level are averaged over about 0.1 eV.", "A label such as Y1 counts that element's sites, in the structure's order.", "The formation energy is relative to hcp Y (ferromagnetic in r²SCAN, unlike the real metal; the moments lower that metal by about 40 meV per Y atom), bcc W, diamond Si and graphite.", "Our list of phases has no other structure of this formula, so none was compared."], "structure": {"cell": {"a": 10.14, "b": 5.932, "c": 13.765, "beta": 104.59}, "sites": [["Y", "8f", 0.1186, 0.0736, 0.1063], ["Y", "8f", 0.2086, 0.0906, 0.3934], ["W", "8f", 0.0644, 0.41, 0.9232], ["Si", "4e", 0, 0.819, 0.25], ["Si", "8f", 0.1196, 0.4686, 0.2477], ["C", "4c", 0.25, 0.25, 0], ["C", "8f", 0.0744, 0.277, 0.4999]], "relaxed_in": "r²SCAN", "before_relaxation": {"source": "a calculated one from the Open Quantum Materials Database", "space_group": "C2/c", "cell": {"a": 10.15, "b": 5.933, "c": 13.813, "beta": 104.52}, "sites": [["Y", "8f", 0.1187, 0.074, 0.1064], ["Y", "8f", 0.2088, 0.0901, 0.3933], ["W", "8f", 0.0643, 0.4103, 0.9231], ["Si", "4e", 0, 0.8208, 0.25], ["Si", "8f", 0.1207, 0.467, 0.2477], ["C", "4c", 0.25, 0.25, 0], ["C", "8f", 0.0748, 0.276, 0.5]]}}, "values": {"formation_energy_eV_per_atom": -0.543, "energy_above_hull_meV_per_atom": 66, "cohesive_energy_eV_per_atom": 6.32, "band_gap_eV": 0.0, "states_at_fermi_level_per_eV_per_atom": 0.37, "unenhanced_sommerfeld_coefficient_mJ_per_K2_per_mol_of_atoms": 0.87, "density_g_per_cm3": 6.99, "volume_Å3_per_atom": 16.69, "magnetic_order": "none", "formation_energy_with_spin_orbit_eV_per_atom": -0.535, "band_gap_with_spin_orbit_eV": 0.0, "states_at_fermi_level_with_spin_orbit_per_eV_per_atom": 0.35, "dimensions_of_bonding": 3, "is_polar": false, "nearest_neighbours_Å": {"W–C": 2.12, "Si–Si": 2.41, "Y–C": 2.45}, "neighbours": {"Y1 and Y2": "3 C at 2.45 to 2.52 Å, 3 Si at 2.96 to 3.04 Å, 4 W at 3.15 to 3.55 Å and 5 Y at 3.32 to 3.53 Å", "W": "3 C (1 at 2.12, 1 at 2.13 and 1 at 2.14 Å), 3 Si (1 at 2.68, 1 at 2.70 and 1 at 2.71 Å), 1 W at 2.95 Å and 8 Y at 3.15 to 3.55 Å", "Si1 and Si2": "2 Si at 2.41 to 2.44 Å, 2 W at 2.68 to 2.71 Å and 4 Y at 2.96 to 3.04 Å", "C1": "2 W at 2.14 Å (180° apart) and 4 Y (2 at 2.45 and 2 at 2.47 Å) [CW₂Y₄ octahedron, angles 86 to 94°]", "C2": "2 W at 2.12 and 2.13 Å (88° apart) and 4 Y (2 at 2.45, 1 at 2.50 and 1 at 2.52 Å) [CW₂Y₄ octahedron, angles 84 to 102°]"}, "lowest_mixture_of_other_formulas": [{"formula": "YSi", "space_group": "Cmcm", "share_of_atoms": 0.5, "formation_energy_eV_per_atom": -0.9, "structure_is_from": "the Materials Project"}, {"formula": "WC", "space_group": "P-6m2", "share_of_atoms": 0.267, "formation_energy_eV_per_atom": -0.177, "structure_is_from": "the Materials Project"}, {"formula": "Y5W2C7", "space_group": "Cmmm", "share_of_atoms": 0.233, "formation_energy_eV_per_atom": -0.481, "structure_is_by_analogy": true}], "energy_above_that_mixture_meV_per_atom": 66}, "notes_on_the_results": {"notes": ["Through its 3 C, each Y shares edges with 2 Y and 1 W, and corners with 5 Y (Y–C–Y 84 to 180°) and 4 W. Through its 3 C, W shares edges with 2 Y and 1 W, and corners with 8 Y and 1 W (W–C–W 180°). That count leaves out Si.", "No lower state came from starting with parallel spins."]}, "run_times": {"relaxation_and_ground_state": ["The learned potential PET-MAD, first guess at the structure, which DFT may not use (24 atoms): 10 s on 4 vCPUs (AMD EPYC).", "r²SCAN single point (24 atoms, 24 k-points, spin-polarised): 42 s on 4 vCPUs (Intel Xeon).", "r²SCAN single point, 4 runs (24 atoms): from 17 s (100 k-points, light settings) to 44 s (100 k-points, spin-polarised, light settings) on 16 vCPUs (Intel Xeon), summing to 1.9 min.", "r²SCAN relaxation (24 atoms, 96 k-points, 5 steps): 34 s on 16 vCPUs (Intel Xeon).", "r²SCAN single point with band energies (24 atoms, 120 k-points, bands at 169 k-points): 57 s on 16 vCPUs (Intel Xeon).", "r²SCAN single point with density of states (24 atoms, 50 k-points, 400-point k-mesh for the density of states): 14 s on 16 vCPUs (AMD EPYC).", "r²SCAN+SOC single point with density of states (24 atoms, 50 k-points, 400-point k-mesh for the density of states): 62 s on 16 vCPUs (Intel Xeon).", "Together these used 79 vCPU-minutes."]}}